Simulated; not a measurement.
{"formula": "V4Mn5Al", "space_group": "P4/mmm", "property": "magnetic ground state among collinear orders", "method": {"name": "r²SCAN", "program": "dft", "known_error": "On metals of V to Ni other than oxides and halides in our tests, it told rightly whether a magnet has a net moment or is an antiferromagnet in 82 of 96, made strong magnets' net moments 14% too large on average, and gave moments to 13 of 22 that have no magnetic order. Its competing phases and elements may have used any of our builds. Put on one zero, their energies agreed within 0.13 meV per atom in nine of ten, but about one magnetic run in fifty ended in another state."}, "notes": ["The moments are spins alone, and a site's is that within a sphere whose radius is about 0.4 of its atom's shortest bond.", "A label such as V1 counts that element's sites, in the structure's order.", "The polarisation is averaged over about 0.1 eV.", "Moments that are too large can reverse the polarisation's sign, as they do in iron.", "In our tests r²SCAN made most magnetic metals' net moments too large, a few by over half. A weak moment can be several times too large, and even a large one may not be real.", "r²SCAN's large moments on V or Mn made several metals' volumes over 5% too large in our tests."], "caution": "Some of these results are doubtful; see the notes after them.", "values": {"magnetic_order": "ferrimagnetic", "kind_of_order_is_decided_in_this_method": true, "net_moment_μB_per_formula_unit": 4.59, "magnetisation_T": 0.39, "site_moments_μB": {"V1": -2.1, "V2": -1.98, "Mn1": 2.85, "Mn2": 2.92, "Mn3": 3.01, "Al": -0.13}, "spin_polarisation_at_fermi_level_percent": 14, "list_of_orders": [{"order": "the ground state's order (spins opposed in all of the Mn3–V2 pairs at 2.54 Å, all of the Mn2–V1 pairs at 2.59 Å, none of the Mn2–Mn3 pairs at 2.92 Å, none of the Mn1–Mn2 pairs at 2.96 Å, none of the Mn1–Mn1 pairs at 3.02 Å and none of the Mn3–Mn3 pairs at 3.12 Å)", "energy_meV_per_magnetic_atom": 0}, {"order": "spins opposed in all of the Mn3–V2 pairs at 2.54 Å, all of the Mn2–V1 pairs at 2.59 Å, none of the Mn2–Mn3 pairs at 2.92 Å, none of the Mn1–Mn2 pairs at 2.96 Å, none of the Mn1–Mn1 pairs at 3.02 Å and all of the Mn3–Mn3 pairs at 3.12 Å", "energy_meV_per_magnetic_atom": 16.0}, {"order": "spins opposed in all of the Mn3–V2 pairs at 2.54 Å, all of the Mn2–V1 pairs at 2.59 Å, half of the Mn2–Mn3 pairs at 2.92 Å, none of the Mn1–Mn2 pairs at 2.96 Å, none of the Mn1–Mn1 pairs at 3.02 Å and all of the Mn3–Mn3 pairs at 3.12 Å (2.0 μB on only 3/4 of the V)", "energy_meV_per_magnetic_atom": 99}]}, "structure": {"cell": {"a": 3.021, "c": 14.885}, "sites": [["V", "2g", 0, 0, 0.1007], ["V", "2g", 0, 0, 0.3029], ["Mn", "1c", 0.5, 0.5, 0], ["Mn", "2h", 0.5, 0.5, 0.1992], ["Mn", "2h", 0.5, 0.5, 0.3954], ["Al", "1b", 0, 0, 0.5]], "relaxed_in": "r²SCAN", "starting_structure": "a calculated one from the Alexandria database"}, "ground_state": {"method": "r²SCAN", "program": "dft", "energy_above_hull_meV_per_atom": 26}, "notes_on_the_results": {"notes": ["By their coarse meshes of k-points, the list's energies can be several meV off.", "Spins are opposed in all of the Mn3–V2 pairs at 2.54 Å and in all of the Mn2–V1 pairs at 2.59 Å.", "This is the lowest state found from 72 collinear starts. The list's distances and energies, per V or Mn atom, are from rougher runs with fewer k-points, on the structure relaxed from parallel spins. Some spins of a parallel start turned over by themselves, so there is no relaxed parallel state to compare with. The list leaves out further states, from +105 up."]}}